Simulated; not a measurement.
{"formula": "Ag3VS4", "space_group": "P-43m", "property": "refractive index and optical absorption", "method": {"name": "r²SCAN+rVV10 by independent particles, moved to HSE06's gap, without excitons, local fields, phonons or spin–orbit coupling", "program": "dft", "known_error": "In our tests on 54 crystals with direct gaps over 1.2 eV, it missed the refractive index measured below the gap by 3% on average, while Abbe numbers were about a quarter too high, and absorption near the edge was often only half the measured."}, "notes": ["The onsets share the error of HSE06's gap. In our tests on nine compounds of Cu with an early transition metal, HSE06 was usually too wide, by 0.3 eV on average, and in two such oxides of Ag it was within 0.25.", "The remaining notes are on the crystal's structure and ground state.", "r²SCAN+rVV10 puts Cu's and Ag's filled d levels too high, so such a compound's gap is typically 0.6 to 1.1 eV too narrow, and can close."], "caution": "Some of these results are doubtful; see the notes after them.", "values": {"refractive_index_at_long_wavelengths": 2.44, "electronic_permittivity": 5.95, "refractive_index_at_589_nm": 2.93, "abbe_number": null, "onset_of_direct_absorption_at_1_per_μm_eV": 2.14, "onset_above_band_gap_eV": 0.38, "onset_of_direct_absorption_at_10_per_μm_eV": 2.4, "direct_absorption_at_589_nm_per_μm": 0.11, "efficiency_of_an_ideal_solar_cell_0.5_μm_thick_by_direct_absorption_percent": 15.7}, "structure": {"cell": {"a": 5.922}, "sites": [["Ag", "3c", 0, 0.5, 0.5], ["V", "1b", 0.5, 0.5, 0.5], ["S", "4e", 0.2817, 0.2817, 0.2817]], "relaxed_in": "r²SCAN+rVV10", "starting_structure": "a calculated one, made by putting other elements into a structure from the Materials Project or the Crystallography Open Database and relaxing it with the learned potential PET-OMat"}, "ground_state": {"method": "r²SCAN+rVV10", "program": "dft", "energy_above_hull_meV_per_atom": 58, "magnetic_order": "none"}, "notes_on_the_results": {"notes": ["Every transition is moved up by 0.88 eV, which makes the least direct gap 1.97 eV, as in HSE06. The band gap in HSE06 is 1.76 eV, and without phonons nothing is absorbed between the two.", "The transition across r²SCAN+rVV10's least direct gap, at M, is forbidden or nearly so: its Kane energy 2|p|²/m is under 0.01 eV. The first transition at that point whose mean Kane energy is 1 eV or more lies 2.45 eV higher.", "Up to 9 eV, the mean ε₂, smoothed by 0.1 eV, has 6 peaks, of which the lowest in energy and the most prominent are 5.0 at 2.7 eV, 5.7 at 3.4 eV, 6.7 at 4.5 eV and 5.1 at 8.1 eV.", "Light of 589 nm lies above the direct gap, so the index there is the real part of a complex one, which we haven't tested and which can change fast with the wavelength. The index rises by 0.4773 from 656 to 486 nm, for an Abbe number of 4.1, which doesn't count, since the crystal absorbs at or near those wavelengths.", "Sunlight (AM1.5G) offers 20.7 mA/cm² above the band gap of 1.76 eV, of which a film 500 nm thick on a mirror, with no reflection at its front, absorbs 11.8 by direct transitions. With only the radiative loss of a perfect absorber with that gap, a film's efficiency would be 15.7%.", "Spin–orbit coupling, which is left out, narrows the band gap by 0.05 eV, and may move the onsets by as much.", "The remaining notes are on the crystal's structure and ground state.", "The crystal lies 58 meV per atom above another structure of this formula, one from our own calculations in space group Pmn2_1."]}, "run_times": {"this_property": ["HSE06 single point with band energies (8 atoms, 5×5×5 k-mesh, bands at 4 k-points): 19 s on 16 vCPUs (AMD EPYC).", "r²SCAN+rVV10 single point with independent-particle optics (8 atoms, 256 k-points, 90 bands, k·p interpolation between the k-points): 37 s on 4 vCPUs (AMD EPYC).", "r²SCAN+rVV10 single point with independent-particle optics (8 atoms, 256 k-points, 1 k-point for the optics, 18 empty bands): 24 s on 4 vCPUs (AMD EPYC).", "Together these used 9.1 vCPU-minutes."]}}